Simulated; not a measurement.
{"formula": "TaNb12Sn3", "space_group": "Pmmm", "property": "Mössbauer parameters", "of": {"nucleus": "119Sn"}, "method": {"name": "r²SCAN", "program": "dft", "known_error": "In our tests its isomer shifts missed 27 measured ones by 0.12 mm/s on average, and its splittings were typically a quarter off, and too large for tin(II)."}, "notes": ["The parameters are for atoms at rest. Velocities are for the γ ray of 23.87 keV. The splitting has the sign of eQVzz, for the excited level's tabulated quadrupole moment Q of −132 mb (Stone, IAEA, INDC(NDS)-0833, 2021). A site's number counts its element's sites in the structure's order.", "The isomer shift is against CaSnO₃ or SnO₂, from the density at the nucleus by a straight line that is fitted to the measured shifts of 27 sites. How well it ranks similar crystals hasn't been tested.", "Spin–orbit coupling is left out, which can move the gradients at and beside Ta and Sn. In our tests it moved some heavy elements' by next to nothing, and Bi's in Bi₂Se₃ by over half.", "Where the asymmetry is near 1, the signs and Vzz's axis say little."], "values": {"sites": {"Sn1": {"isomer_shift_mm_per_s": 1.41, "quadrupole_splitting_mm_per_s": 0.11, "Vzz_1e21_V_per_m2": -1.28, "asymmetry": 0.01, "Vzz_axis": "along a"}, "Sn2": {"isomer_shift_mm_per_s": 1.42, "quadrupole_splitting_mm_per_s": -0.04, "Vzz_1e21_V_per_m2": 0.47, "asymmetry": 0.9, "Vzz_axis": "along b"}}, "mean_isomer_shift_mm_per_s": 1.42}, "structure": {"cell": {"a": 5.284, "b": 5.314, "c": 10.572}, "sites": [["Ta", "1a", 0, 0, 0], ["Nb", "2k", 0.2419, 0.5, 0], ["Nb", "2l", 0.2476, 0.5, 0.5], ["Nb", "2s", 0.5, 0, 0.1205], ["Nb", "2s", 0.5, 0, 0.3732], ["Nb", "4u", 0, 0.2433, 0.2463], ["Sn", "1c", 0, 0, 0.5], ["Sn", "2t", 0.5, 0.5, 0.2503]], "relaxed_in": "r²SCAN", "starting_structure": "a calculated one from the Alexandria database"}, "ground_state": {"method": "r²SCAN", "program": "dft", "energy_above_hull_meV_per_atom": 0, "magnetic_order": "none"}, "notes_on_the_results": {"notes": ["By Löwdin's projections, Sn1's valence shell holds 1.19 s and 3.00 p electrons, of which the p orbital along the axis of Vzz holds 1.01 electrons, and the two across it 0.99 each on average; Sn2's valence shell holds 1.19 s and 3.04 p electrons, of which the p orbital along the axis of Vzz holds 1.01 electrons, and the two across it 1.01 each on average. These counts move charge from anions to cations, so they compare only between sites with like neighbours, and to about 0.03 electron. In our tests an imbalance of under 0.2 electron followed the gradient poorly. In a few test crystals an s electron was worth about +3.6 mm/s of shift, and a p electron −0.4."]}, "run_times": {"this_property": ["r²SCAN single point with electric field gradients, 2 runs (16 atoms): 16 s (294 k-points) and 19 s (648 k-points) on 16 vCPUs (AMD EPYC).", "r²SCAN single point (16 atoms, 294 k-points): 17 s on 16 vCPUs (AMD EPYC).", "Together these used 14 vCPU-minutes."]}}